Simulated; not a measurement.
{"formula": "BiSb7Te12", "space_group": "C2/m", "property": "lattice thermal conductivity", "of": {"temperature_K": 600}, "method": {"name": "the phonons' Boltzmann equation with three-phonon, four-phonon and isotope scattering, and wave-like tunnelling between branches, on forces from r²SCAN+rVV10", "program": "The DFT code, phono3py 4.13 and FourPhonon 1.3, with our own scripts for the force constants", "known_error": "In our tests near 300 K, some in PBEsol, crystals that were too anharmonic for this method or had imaginary modes came out at 0.3 to 4 times the measured value."}, "notes": ["The conductivity is the ordered model's. Scattering by disorder is left out, so the disordered alloy's may be several times lower, above all where it mixes unlike masses.", "An element's sites are numbered in the order in which the structure lists them.", "Wavevectors q are in the reciprocal axes of the conventional cell.", "The vibrations are calculated without spin–orbit coupling, which can shift them with such heavy atoms.", "The remaining notes are on the crystal's structure and ground state.", "The ground state's band edges weren't searched for again with spin–orbit coupling, so its gap with that may be too wide. The ground state's two gaps alone don't show whether spin–orbit coupling has inverted the bands.", "Without spin–orbit coupling, the gap in r²SCAN+rVV10 of a compound of Pb, Bi or Po can be far wider than the real one, as it is in PbTe and Bi₂Te₃.", "With spin–orbit coupling a gap in r²SCAN+rVV10 is usually too narrow, unless the bands are inverted, so it needn't be nearer the real one than the gap without."], "caution": "Some of these results are doubtful; see the notes after them.", "structure": {"cell": {"a": 14.898, "b": 17.192, "c": 11.474, "beta": 115.62}, "sites": [["Bi", "4i", 0.1035, 0, 0.8066], ["Sb", "4i", 0.3949, 0, 0.1879], ["Sb", "8j", 0.1004, 0.2498, 0.8055], ["Sb", "8j", 0.146, 0.375, 0.1919], ["Sb", "8j", 0.1477, 0.1257, 0.1908], ["Te", "2a", 0, 0, 0], ["Te", "2b", 0, 0.5, 0], ["Te", "4g", 0, 0.2499, 0], ["Te", "4i", 0.2198, 0, 0.6411], ["Te", "4i", 0.2852, 0, 0.3531], ["Te", "8j", 0.0341, 0.3754, 0.3547], ["Te", "8j", 0.0393, 0.1284, 0.3591], ["Te", "8j", 0.215, 0.2503, 0.6455], ["Te", "8j", 0.2491, 0.3741, -0.0004]], "relaxed_in": "r²SCAN+rVV10", "starting_structure": "an ordered model of a disordered alloy, made by putting other elements into a structure from the Materials Project or the Crystallography Open Database and relaxing it with the learned potential PET-OMat"}, "values": {"conductivity_W_per_m_K": null}, "ground_state": {"method": "r²SCAN+rVV10", "program": "dft", "energy_above_hull_meV_per_atom": 0, "magnetic_order": "none"}, "notes_on_the_results": {"notes": ["The conductivity isn't settled, since in displacements as large as thermal motion's at 600 K the cubic forces are 30.5% of the harmonic ones, and we trust force constants of the lattice at rest only up to 30%. The fitted force constants give no imaginary phonon.", "Its phonons' widths are on average 8.1% of their frequencies, where we trust this perturbation theory only up to 8%. Much of the heat would pass by tunnelling between modes, which this method overestimates in a crystal of weakly bound layers, chains or molecules. The solution itself came to 0.75 W/(m K), as a mean over directions. That and the figures below may be far off, and count as no values. In our tests, crystals that were too anharmonic mostly came out at 0.4 to 0.9 times their measured conductivities, but CuI at 4 times. The force constants were fitted to the forces in 70 randomly displaced supercells, with Born charges found by perturbation theory with r²SCAN.", "By direction, the solution came to 0.99 W/(m K) along a, 0.90 along b and 0.48 along c, and its principal values are 0.35, 0.90 and 0.99. The lowest lies 1° from the normal to a and b. The lowest isn't settled, since much of it is tunnelling between modes, which this method overestimates across weakly bound layers or chains.", "The heat capacity is 1.25 MJ/(m³ K). In displacements as large as classical thermal motion's, the cubic forces are 31% of the harmonic ones. The strongest bonds set that figure, which says little of a loosely held atom. Over all the modes, most of which carry little heat, the phonons' widths are on average 8.1% of their frequencies. Four-phonon collisions make 11% of the scattering of those that carry the heat.", "Half of the heat is carried by phonons below 21 cm⁻¹, and nine tenths below 60, in a spectrum that reaches 169. Half is carried by free paths of over 23 nm, in modes that hold 0.51% of the heat capacity. Half is carried by phonons that are faster than 1.5 km/s, and half by those that live longer than 13 ps. These medians follow whichever modes still carry the heat, so more scattering can raise them.", "By frequency, in steps of 10 cm⁻¹ from zero, the shares of the heat are 10, 37, 30, 8, 3, 2, 2, 1, 1 and 1%, with 4% above 100. By branch, counted from the lowest at each wavevector, the first 6 carry 27, 20, 28, 4, 2 and 1%, and the other 114 together 17%.", "These are the 8 modes with the largest shares of the heat on this mesh of 150 wavevectors, each with its number of equivalent wavevectors, its frequency, speed and lifetime, and their joint share: branch 3 at q = (1/5, 0, 0), ×2, 14 cm⁻¹, 2.9 km/s, 44 ps, 5.0%; branch 3 at q = (0, 0, 1/5), ×2, 14 cm⁻¹, 2.0 km/s, 46 ps, 3.0%; branch 3 at q = (0, 1/3, 0), ×2, 21 cm⁻¹, 3.0 km/s, 16 ps, 3.0%; branch 3 at q = (1/5, 1/3, −1/5), ×4, 24 cm⁻¹, 2.6 km/s, 14 ps, 2.9%; branch 2 at q = (1/5, 0, −1/5), ×2, 8 cm⁻¹, 1.2 km/s, 100 ps, 2.7%; branch 1 at q = (1/5, 1/3, 0), ×4, 12 cm⁻¹, 1.7 km/s, 28 ps, 2.5%; branch 2 at q = (1/5, 1/3, 0), ×4, 13 cm⁻¹, 2.0 km/s, 20 ps, 2.5%; branch 3 at q = (1/5, 0, −1/5), ×2, 19 cm⁻¹, 2.8 km/s, 17 ps, 2.3%. The modes nearest Γ also stand for the longer waves that the mesh misses, so their shares, and those of the lowest frequencies, depend on the mesh.", "It would be 9% higher without four-phonon scattering, the same with one isotope of each element, and the same by relaxation times, which treat every collision as resisting the flow. Tunnelling between modes gives 40% of it, or 0.30 W/(m K), which is left out of the shares of the heat above. Our own correction for the longest sound waves, which phono3py's mesh samples poorly, gives 10% of the conductivity. In grains of 100 nm, whose walls scatter every phonon, it is 0.64 W/(m K), or 85% as much. That includes 0.30 W/(m K) of tunnelling, which was calculated again with the walls' scattering added to the modes' widths. Of the heat in those grains, tunnelling aside, half is carried below 24 cm⁻¹ and nine tenths below 75, and the lowest three branches carry 69%. Tunnelling isn't calculated again for the mean values without four-phonon scattering and with one isotope of each element, but is held at 0.30 W/(m K).", "By the fitted force constants, the lowest optical mode at Γ is 35 cm⁻¹, with 47% of its kinetic energy on Sb (24% on Sb3 and 11% on Sb2), 30% on Bi and 23% on Te; and the lowest mode of the waves that double the cell, at q = (0, 0, 1/2), is 15 cm⁻¹, moving the atoms mostly along a, with 45% of its kinetic energy on Te, 44% on Sb (13% on Sb2 and 13% on Sb3) and 11% on Bi. Under 40 cm⁻¹ the fit can be off by tens of cm⁻¹, and can hide a weak instability. A mode can be low because its atoms are heavy, so these shares needn't show which atom is held most loosely.", "At 600 K its phonons are strongly damped. Heat then also shifts their frequencies, which is left out, and can change the value by a third or more. This cell is nearly made up of copies of a smaller one, whose branches it folds together, so tunnelling's share isn't settled. In our test, on structures that a learned potential relaxed and with its forces, practically pure MgO, Si and AlN in cells of 16 to 64 atoms got 11 to 25% less conductivity than in their own cells, and up to 22% of it counted as tunnelling, against under 1%.", "Its harmonic spectrum, by frozen waves, leaves it unsettled whether any mode is imaginary."]}, "run_times": {"this_property": ["Drawing of randomly displaced supercells: 4 s on 4 vCPUs (AMD EPYC).", "r²SCAN+rVV10 single point, 70 runs: from 1.9 min (120 atoms, 6 k-points) to 10 min (200 atoms, 2×2×2 k-mesh) on 16 vCPUs (AMD EPYC), summing to 5.8 h.", "r²SCAN+rVV10 single point, 4 runs (200 atoms): from 5.9 min (9 k-points) to 11 min (12 k-points) on 32 vCPUs, summing to 32 min.", "r²SCAN DFPT permittivity and Born charges with their ground state (40 atoms, 36 k-points, further k-points of its own for the field's response): 40 min on 16 vCPUs (AMD EPYC).", "phono3py and FourPhonon, phonon Boltzmann transport with three-phonon scattering and randomly sampled four-phonon processes, after a fit of force constants to given forces (40 atoms, 150 three-phonon q-points): 20 min on 16 vCPUs (Intel Xeon).", "Together these used 126 vCPU-hours."]}}